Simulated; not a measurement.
{"formula": "ScTe", "space_group": "P6_3/mmc", "property": "core-level shift in X-ray photoemission", "of": {"line": "Sc 2p", "reference": "scandium, in space group 194"}, "method": {"name": "r²SCAN without spin–orbit coupling, with a core electron lifted to the Fermi level on one atom in a supercell of 72 atoms, and the valence electrons relaxed (ΔSCF). Our own script subtracts the reference crystal's result", "program": "VASP 6.6.1", "known_error": "In our tests on 43 lines of metals it missed the measured shifts by 0.3 eV on average, and Pd's and Pt's in intermetallics were about 0.6 too high."}, "notes": ["A positive shift is a higher binding energy than the reference's. The initial-state part is from the level's depth in the ground state, and the screening part is positive where the hole is screened less well than in the reference. Satellites, vibrations and surfaces are left out.", "The level's depth is from the crystal's own cell, and the screening part from two runs of the supercell with the same settings, with the hole and without. There the hole's atom is a species of its own, and the others may have softer PAW files.", "The reference was calculated at its measured structure."], "values": {"binding_energy_from_the_fermi_level_eV": 399.07, "binding_energy_shift_eV": 0.77, "initial_state_part_eV": 1.14, "screening_part_eV": -0.37, "counted_from": "the Fermi level", "reference_counted_from": "the Fermi level"}, "structure": {"cell": {"a": 4.116, "c": 6.902}, "sites": [["Sc", "2a", 0, 0, 0], ["Te", "2c", "1/3", "2/3", 0.25]], "relaxed_in": "r²SCAN+rVV10", "starting_structure": "a calculated one from the Materials Project"}, "ground_state": {"method": "r²SCAN+rVV10", "program": "our DFT code", "energy_above_hull_meV_per_atom": 0, "magnetic_order": "none"}, "notes_on_the_results": {"notes": ["The remaining notes are on the crystal's structure and ground state.", "Another structure of this formula, a measured one (COD 2018282) in space group P6_3/mmc too but with its atoms arranged differently, lies 17 meV per atom above the crystal."]}, "run_times": {"this_property": ["VASP, r²SCAN ground state with its core levels, 2 runs: 26 s (2 atoms, 5,200 k-points) and 51 s (4 atoms, 2,560 k-points) on 16 vCPUs (AMD EPYC).", "VASP, r²SCAN ΔSCF core-level binding energy from a ground state and a core-hole run, 2 runs: 11 min (36 atoms, 48 k-points) and 25 min (72 atoms, 3×3×3 k-mesh) on 16 vCPUs.", "Together these used 9.9 vCPU-hours.", "Its runs, timed or not, include those on its reference."]}}